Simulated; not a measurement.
{"formula": "Nb5GaGe2", "space_group": "I4/mcm", "property": "optical response and colour of a metal", "method": {"name": "r²SCAN", "program": "dft", "known_error": "In our tests on 21 metals, its reflectance near 633 nm missed the measured one by 4 percentage points in the median, but by 19 to 28 in copper, TiN and AuAl₂, and in an earlier test by 38 in VN."}, "notes": ["The spectrum is that of independent particles, without local fields or spin–orbit coupling. The free electrons' damping isn't calculated, but taken as 0.1 eV. The transitions between bands are smeared by 0.1 eV, and their lifetimes, which would smooth peaks and dips, are left out.", "A reflectance is a flat surface's at normal incidence, and the colour is that of its mirror reflection in daylight. They and ε are means over polarisations. The film is free-standing and has that mean ε, and the sunlight is AM1.5G. The sphere is far smaller than the wavelength, and a value for a range is a mean over photon energy.", "The lowest plasmon is taken as the first energy at which ε₁ rises through zero with an ε₂ under 2, or under 5 if that zero is sharp. The strongest peak of energy loss can lie far higher. Over 8 eV ε₁ often grazes zero, so the plasmon can be many eV wide, and another zero could have counted. Its energy hasn't been tested against measurement."], "values": {"unscreened_plasma_energy_of_free_electrons_eV": 2.55, "polarisation_of_plasmon_and_onset": "none, as they are those of the mean ε", "lowest_plasmon_eV": 19.66, "interband_onset_eV": null, "reflectance_percent": {"450 nm": 50, "550 nm": 51, "633 nm": 52, "650 nm": 52}, "permittivity_at_633_nm": {"ε1": 4.8, "ε2": 21}, "interband_ε2": {"0.5 eV": 77, "0.75 eV": 53, "1 eV": 38, "1.25 eV": 32, "1.5 eV": 25, "2 eV": 21, "3 eV": 18, "5 eV": 11}, "colour_CIELAB": {"L*": 76, "a*": 1, "b*": 1, "C*": 2}, "sunlight_absorbed_by_an_opaque_piece_percent": 44, "daylight_through_a_10_nm_film_percent": 22, "width_of_hyperbolic_range_eV": 0.0, "absorption_of_a_small_sphere_in_water_um2_per_um3": {"400 to 700 nm": 12, "700 to 1350 nm": 4.9}, "mean_interband_ε2_from_800_to_2500_nm": 42}, "structure": {"cell": {"a": 6.708, "c": 12.01}, "sites": [["Nb", "4c", 0, 0, 0], ["Nb", "16l", 0.1638, 0.6638, 0.1518], ["Ga", "4a", 0, 0, 0.25], ["Ge", "8h", 0.366, 0.866, 0]], "relaxed_in": "r²SCAN", "starting_structure": "a calculated one from the Alexandria database"}, "ground_state": {"method": "r²SCAN", "program": "dft", "energy_above_hull_meV_per_atom": 0, "magnetic_order": "none"}, "notes_on_the_results": {"notes": ["The free electrons' plasma energy is 2.55 eV (2.5 across c and 2.6 along c). The mean ε₁ first rises through zero at 0.93 eV, but with an ε₂ of 41 that is too damped to count as a plasmon. The lowest zero that is sharp, or has little loss, is the plasmon at 19.66 eV.", "The mean ε₂ of the transitions between bands is already over 1 at 0.3 eV, the lowest energy that is looked at, so no onset is given. A clear window, in which it stays under 1 just above the plasmon, is looked for only where the plasmon lies under 5 eV.", "At 633 nm, depending on the polarisation, it reflects 51% across c and 54% along c, a contrast of 3 points.", "The absorption of a small sphere of it in water has no strong, clear peak between 0.5 and 5 eV, but rises to 48 μm² per μm³ by 5 eV. The sphere's plasmon needs ε₁ near −3.5 and a small ε₂.", "From 6.12 eV to 6.55 eV, ε₁ is negative for one polarisation and positive for another, and that is the widest of several such stretches. But to count as hyperbolic it has to be larger in size than ε₂ in both, and no such range is 0.05 eV wide. Within that stretch it comes nearest at 6.36 eV, where ε is 0.81 + 8.6i across c and −1.8 + 6.8i along c."]}, "run_times": {"this_property": ["r²SCAN single point with independent-particle optics (16 atoms, 245 k-points, 238 bands, k·p interpolation between the k-points): 3.8 min on 4 vCPUs (Intel Xeon)."]}}